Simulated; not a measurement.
{"formula": "UFe4P12", "space_group": "Im-3", "property": "surface energy and band edges", "of": {"face": "(3 1 0)", "terminations": ["P, with 2 P at 0.11 Å and 2 P at 0.36 Å beneath it as cut", "P, with 2 Fe at 0.97 Å beneath it as cut"]}, "method": {"name": "r²SCAN on a slab", "program": "dft", "known_error": "Magnets with a gap are untested, and on ten faces of other crystals ionisation energies were on average 0.8 eV too low in r²SCAN and 0.4 eV off in HSE06, and up to 1.7 and 1.1 too low."}, "notes": ["The slab was started in the crystal's magnetic order, and no other was tried at the face.", "Its f electrons can settle in other orbitals than the crystal's, which isn't checked directly. In our tests that moved a metal's surface energy by about 0.1 J/m², and made an oxide's far too high.", "The band edges given are the crystal's own.", "Broken P–P bonds may be left dangling, and a face that rebonds can have a far lower energy and other band edges.", "The surface stress is rough: in our test on one face of a metal, it went from 0.8 to 1.9 N/m with the mesh and the thickness.", "The moments are sizes, for each element's outermost atoms, however deep those lie. Each is within a sphere whose radius is about 0.4 of its atom's shortest bond, so a change in that bond at the face changes the value by that alone.", "The cut isn't flat, but goes round some atoms.", "The slab's two sides differ, so its energy and stress are their means, and any pair of numbers is in the order of the terminations.", "The slab's atoms weren't shaken in DFT, so any distortion that orders the orbitals at the face may have been missed. In our tests with a U on six faces whose ions have a choice of orbitals, shaking lowered two surface energies, by 12 and 23%.", "The slab is bare and stoichiometric. A learned potential (PET-OMat) chose its cut and starting positions, from which r²SCAN relaxed it, with its middle held. A reconstruction may have been missed.", "The remaining notes are on the crystal's structure and ground state.", "A partly filled 5f shell has several states in r²SCAN, and a calculation can end in one that is up to 0.1 eV per atom above the lowest, with another gap and another ranking of the magnetic orders.", "The ground state's moments on uranium are the spins alone, without the orbital moments that spin–orbit coupling brings. The real moments on uranium, and their order, may be quite different, or they may vanish.", "r²SCAN can choose the wrong magnetic order, or give one to a crystal that really has none."], "caution": "Some of these results are doubtful; see the notes after them.", "values": {"mean_surface_energy_J_per_m2": 1.72, "ionisation_energy_eV": [4.86, 4.95], "electron_affinity_eV": [4.47, 4.57], "work_function_eV": [4.68, 4.77], "mean_tensile_surface_stress_averaged_over_directions_N_per_m": 0.6, "outer_atoms_move_out_from_slab_middle_A": [{"P": -0.08}, {"P": -0.2}], "moment_within_spheres_of_topmost_atoms_μB": [{"U": 2.28}, {"U": 2.22}], "their_moment_within_spheres_in_the_crystal_μB": [{"U": 1.91}, {"U": 1.91}]}, "structure": {"cell": {"a": 7.746}, "sites": [["U", "2a", 0, 0, 0], ["Fe", "8c", 0.25, 0.25, 0.25], ["P", "24g", 0, 0.1511, 0.35]], "relaxed_in": "r²SCAN", "starting_structure": "a calculated one from the Materials Project", "slab": {"atoms": 170, "thickness_A": 24.5, "surface_cell": {"a": 7.75, "b": 12.85, "gamma": 107.6}}}, "ground_state": {"method": "r²SCAN", "program": "dft", "energy_above_hull_meV_per_atom": 0, "magnetic_order": "ferromagnetic", "kind_of_order_is_decided_in_this_method": false}, "notes_on_the_results": {"notes": ["Those differ slightly, which adds to the error of any difference between the runs, and can by itself fail a check.", "The slab has no gap. That may be because its faces have states of their own or charge passes between them, but also because its d or f electrons have filled other orbitals than in the crystal, so all its values are doubtful.", "A calculation of the band edges in HSE06 failed.", "The cut breaks 8.4 Fe–P (2.22 Å), 7.4 U–P (2.95 to 2.96 Å) and 6.3 P–P (2.32 to 2.33 Å) bonds per nm², besides 6.3 U–Fe (3.35 Å) contacts, for the two new faces together.", "The values leave out spin–orbit coupling, which takes the crystal's gap from 0.38 to 0.35 eV, and can move both band edges.", "Another cut of this face gives 1.75 J/m², as the mean of its two sides.", "The remaining notes are on the crystal's structure and ground state.", "In r²SCAN, a gap as narrow as this crystal's is often half the real one, or less."]}, "run_times": {"this_property": ["The learned potential PET-OMat, first guess at the structure, which DFT may not use (34 atoms): 9 s on 4 vCPUs (Intel Xeon).", "The learned potential PET-OMat, screening and relaxations of candidate slabs, 5 runs: from 8 s (at most 96 atoms) to 5.2 min (at most 96 atoms, 2 faces) on 16 vCPUs, summing to 12 min.", "r²SCAN single point, 29 runs (spin-polarised): from 20 s (34 atoms, 81 k-points) to 43 min (170 atoms, 16 k-points, cell with vacuum) on 16 vCPUs, summing to 3.5 h.", "r²SCAN single point, 7 runs (spin-polarised, cell with vacuum): from 7.7 min (170 atoms, 25 k-points) to 53 min (170 atoms, 49 k-points) on 32 vCPUs, summing to 3.6 h.", "r²SCAN relaxation in a fixed cell, 12 runs (spin-polarised, cell with vacuum): from 74 s (34 atoms, 16 k-points, 6 steps) to 36 min (136 atoms, 8 k-points, 21 steps) on 16 vCPUs, summing to 2.0 h.", "r²SCAN relaxation in a fixed cell, 3 runs (spin-polarised, cell with vacuum): from 9.8 min (136 atoms, 18 k-points, 7 steps) to 66 min (170 atoms, 15 k-points, 9 steps) on 32 vCPUs, summing to 1.8 h.", "r²SCAN relaxation in a fixed cell (102 atoms, 16 k-points, spin-polarised, cell with vacuum, 4 steps): 53 min on 32 vCPUs (AMD EPYC).", "r²SCAN single point (102 atoms, 25 k-points, spin-polarised, cell with vacuum): 68 min on 32 vCPUs (Intel Xeon).", "r²SCAN relaxation in a fixed cell, with its SCF unconverged, 2 runs (170 atoms, 16 k-points, spin-polarised, cell with vacuum): 5.7 to 14 h each on 32 vCPUs (Intel Xeon).", "r²SCAN relaxation in a fixed cell, out of memory (170 atoms, 16 k-points, spin-polarised, cell with vacuum): 9 s on 32 vCPUs (Intel Xeon).", "HSE06 single point with band energies, 2 runs (17 atoms, 3×3×3 k-mesh, bands at 4 k-points, spin-polarised): 1.7 to 4.6 min each on 16 vCPUs (AMD EPYC).", "PBEsol+U single point, 2 runs (17 atoms, 16 k-points, spin-polarised): 14 to 17 s each on 4 vCPUs (AMD EPYC).", "PBEsol+U search for the lowest filling of the orbitals (17 atoms, 16 k-points, spin-polarised, light settings): 71 s on 4 vCPUs (AMD EPYC).", "r²SCAN single point with band energies (17 atoms, 3×3×3 k-mesh, bands at 1 k-point, spin-polarised): 20 s on 4 vCPUs (Intel Xeon).", "r²SCAN single point with band energies, 2 runs (spin-polarised): 12 s (17 atoms, 100 k-points, bands at 1 k-point) and 24 min (136 atoms, 15 k-points, bands at 17 k-points, cell with vacuum) on 16 vCPUs.", "HSE06 single point, with its SCF unconverged (34 atoms, 9 k-points, spin-polarised, cell with vacuum): 2.4 min on 16 vCPUs (AMD EPYC).", "HSE06 single point, with its SCF unconverged, 6 runs (spin-polarised, cell with vacuum): from 11 min (68 atoms, 6 k-points) to 88 min (102 atoms, 9 k-points) on 32 vCPUs, summing to 3.8 h.", "HSE06 single point (34 atoms, 9 k-points, spin-polarised, cell with vacuum): 2.3 h on 16 vCPUs (AMD EPYC).", "HSE06 single point, unfinished, 2 runs (68 atoms, 6 k-points, spin-polarised, cell with vacuum): 6.3 h each on 32 vCPUs (Intel Xeon).", "Together these used 1532 vCPU-hours.", "These runs were for 6 cuts of its faces together."]}}